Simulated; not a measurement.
{"formula": "Mn4Pd5Ag", "space_group": "Pmmm", "property": "magnetic ground state among collinear orders", "method": {"name": "r²SCAN", "program": "dft", "known_error": "On metals of V to Ni other than oxides and halides in our tests, it told rightly whether a magnet has a net moment or is an antiferromagnet in 82 of 96, made strong magnets' net moments 14% too large on average, and gave moments to 13 of 22 that have no magnetic order. Its competing phases and elements may have used any of our builds. Put on one zero, their energies agreed within 0.13 meV per atom in nine of ten, but about one magnetic run in fifty ended in another state."}, "notes": ["The moments are spins alone, and a site's is that within a sphere whose radius is about 0.4 of its atom's shortest bond.", "A label such as Mn1 counts that element's sites, in the structure's order.", "Plain r²SCAN's moments in the antiferromagnetic metals that we tested were about right where the measured ones are large, but 1 to 2 μB too high where those are about 2 μB or less. Plain r²SCAN also gives moments, small or large, to many metals that have no magnetic order.", "r²SCAN's large moments on Mn made several metals' volumes over 5% too large in our tests."], "caution": "Some of these results are doubtful; see the notes after them.", "values": {"magnetic_order": "antiferromagnetic", "kind_of_order_is_decided_in_this_method": true, "net_moment_μB_per_formula_unit": 0.0, "site_moments_μB": {"Mn1": [4.14, -4.14], "Mn2": [4.12, -4.12], "Ag": [0.03, -0.03]}, "list_of_orders": [{"order": "spins opposed in all of the Mn1–Mn1 pairs at 2.87 Å, all of the Mn1–Mn2 pairs at 2.89 Å, half of the Mn1–Mn1 pairs at 3.26 Å and all of the Mn2–Mn2 pairs at 5.86 Å", "energy_meV_per_magnetic_atom": -74}, {"order": "the ground state's order (spins opposed in all of the Mn1–Mn1 pairs at 2.87 Å, all of the Mn1–Mn2 pairs at 2.89 Å, half of the Mn1–Mn1 pairs at 3.26 Å and none of the Mn2–Mn2 pairs at 5.86 Å)", "energy_meV_per_magnetic_atom": -73}, {"order": "spins opposed in all of the Mn1–Mn1 pairs at 2.87 Å, all of the Mn1–Mn2 pairs at 2.89 Å, none of the Mn1–Mn1 pairs at 3.26 Å and all of the Mn2–Mn2 pairs at 5.86 Å", "energy_meV_per_magnetic_atom": -37}, {"order": "parallel spins", "energy_meV_per_magnetic_atom": 0}]}, "structure": {"cell": {"a": 2.872, "b": 3.606, "c": 14.501}, "sites": [["Mn", "2q", 0, 0, 0.099], ["Mn", "2q", 0, 0, 0.2979], ["Pd", "1f", 0.5, 0.5, 0], ["Pd", "2t", 0.5, 0.5, 0.1959], ["Pd", "2t", 0.5, 0.5, 0.3903], ["Ag", "1c", 0, 0, 0.5]], "relaxed_in": "r²SCAN", "starting_structure": "a calculated one from the Alexandria database"}, "ground_state": {"method": "r²SCAN", "program": "dft", "energy_above_hull_meV_per_atom": 5}, "notes_on_the_results": {"notes": ["By their coarse meshes of k-points, the list's energies can be several meV off.", "The crystal's relaxation began in space group P4/mmm with 10 atoms in the primitive cell, and didn't keep that symmetry.", "Spins are opposed in all of the Mn1–Mn1 pairs at 2.87 Å and in all of the Mn2–Mn2 pairs at 2.87 Å.", "This is the lowest state found from 35 collinear starts. The list's distances and energies, per Mn, are from rougher runs with fewer k-points, on one structure from earlier in the search, far from the final one. With the two compared states relaxed and with the full k-points, this state lies 157 meV per Mn below parallel spins. The order that is lowest in the list has no final run to set against this one, so the pattern of the opposed spins is in doubt. The list leaves out further states, from −32 up.", "This order ends lower than in the list, after a relaxation that strains the crystal by up to 12.7%."]}}